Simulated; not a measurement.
{"step": "CH2NH* → CH2N* + H*", "face": "CsCl-type RuSi(110)", "about": "Part of a network of reactions for the thermal atomic layer deposition of RuSi on itself. The slab was cut from the crystal at rev-vdW-DF2's lattice (a = 2.931 Å), and is 6.3 Å thick, with its lowest 50% of atoms held and Ru and Si outermost. In rev-vdW-DF2 it had the lowest surface energy of 8 endings of 5 low-index faces that aren't polar, each in its smallest cell, at chemical potentials midway between those of the film's equilibria with its two neighbouring solids. In rev-vdW-DF2's tests of this slab with Cl, CO and an adatom, a finer k-mesh than the energies' moved an energy of adsorption by up to 0.03 eV (1.5%), a wider cell (where the site was the same) by 0.02 eV (1.1%), and more held layers by 0.04 eV (2.2%), where the percentages are of those energies' mean size. The film is taken to be this form of the crystal, though it may grow in another, or be amorphous.", "method": "Plane-wave PAW DFT in our DFT code. rev-vdW-DF2 made the structures and vibrations, from starts that learned potentials proposed, and r²SCAN+rVV10, optB88-vdW and RPBE are single points on those structures. optB88-vdW is close kin to rev-vdW-DF2, so their agreement shows little, and RPBE has no dispersion, so it binds large fragments too weakly. A star marks what is adsorbed. Each fragment is alone in its cell on a clean face, where a film that grows is crowded and rough. Energies are electronic, with no zero-point energy unless they say so. The slab is Ru32Si32, with its lowest 32 atoms held, in a cell of 0.97 nm² by 22.5 Å, with a dipole correction. Its k-mesh is 2×2 shifted for structures and 3×3 for energies, which are extrapolated from a Gaussian smearing of 0.2 eV. Each energy had a search for lower electronic states. rev-vdW-DF2's also tested for a magnet, and the other methods have spin only where it found one. Wavenumbers are with the slab held still, so by the reduced mass the stretch of a bond to one of its atoms is too low, by up to about half where that atom is much the lighter. Reactants and products are each at their lowest found, and apart, from runs that aren't among those timed here. Free molecules and solids were relaxed in rev-vdW-DF2 too, in cells and meshes of their own, and each method has one cutoff for them and the slab. Atoms count as bonded within 1.22 times the sum of their covalent radii plus 0.1 Å, and hollows of different stacking aren't told apart.", "search": "The learned potential PET-MAD began 18 scans and 40 guesses with the bonds half made, and refined the lowest, which it also tried at 24 other places. Another learned potential climbed from 32 copies of the lowest tops. DFT tried 2 of the lowest paths, and a lower one may exist. Moves between sites and conformers are taken to be faster than the step. One calculator jumped between all these structures, which is the likely cause of any warning on its trajectory's energy.", "known_errors": ["Against 15 barriers of small molecules on Ru, Rh, Ir and NiAl, derived from measurements (three are those of functionals that match molecular beams, one of them RPBE), the mean absolute error was 0.41 eV (46% of the mean size) in rev-vdW-DF2, 0.50 (55%) in r²SCAN+rVV10, 0.35 (39%) in optB88-vdW and 0.16 (18%) in RPBE. On average rev-vdW-DF2 put the 7 from the gas 0.56 eV (77%) too low, the 5 splittings on the surface 0.29 eV (31%) too low and the 3 recombinations 0.28 eV (22%) too high. In rev-vdW-DF2, 29 differences between them of over 0.2 eV (0.87 on average) were 58% off, and 86% had the right sign. So rev-vdW-DF2 missed our pass mark (0.2 eV and 25%, with differences under 50% off and 85% right in sign). RPBE met it. Trends between faces are barely tested. No measured case had a halogen, a precursor or a large ligand, or was on Mo or a silicide.", "A random 162 steps were searched again on PET-MAD alone, about three times as hard and from another seed. In rev-vdW-DF2 its top was over 0.1 eV lower (about 14% of a typical barrier) in 24, and that much higher in 11. Only 10 of the lower ones were converged saddles that lead to the products, and those were at most 0.5 eV lower.", "As a test of the program alone, VASP made r²SCAN+rVV10 single points on the same structures for 1099 steps of smaller fragments without spin. Its barriers differed from our DFT code's by a mean 0.004 eV (0.6% of their mean size), and by at most 0.03."], "outcome": "The top is a saddle that was converged on DFT's forces, with a negative curvature along its mode. DFT relaxations from its two sides gave the structures before and after it. Those could stop at 0.05 eV/Å, so either may be a shelf and no true minimum.", "top_above_the_reactants_eV": {"rev-vdW-DF2": 0.81, "r²SCAN+rVV10": 0.83, "optB88-vdW": 0.89, "RPBE": 0.97, "range": "0.16 eV, 18% of their mean size (0.08 eV without RPBE)"}, "top_above_the_free_molecule_eV": {"rev-vdW-DF2": -0.45, "r²SCAN+rVV10": -0.56, "optB88-vdW": -0.3, "RPBE": 0.58, "range": "1.14 eV, 241% of their mean size (0.26 eV without RPBE)", "signs": "differ, but only by RPBE's"}, "reaction_energy_eV": {"rev-vdW-DF2": -0.34, "r²SCAN+rVV10": -0.39, "optB88-vdW": -0.31, "RPBE": -0.2, "range": "0.19 eV, 61% of their mean size (0.08 eV without RPBE)", "signs": "agree"}, "rates": {"about": "By transition-state theory, at kT/h over the highest in free energy of the top and the two sides, with no tunnelling, diffusion or count of equivalent paths. Where two fragments meet, a constant is per site, and is to be multiplied by both coverages. The adsorbate's atoms vibrate harmonically on a rigid slab, with imaginary modes and those under 50 cm⁻¹ raised to that, which understates the entropy of what is loosely bound.", "°C": [200, 300, 400], "forward": {"rev-vdW-DF2_zero_point_change_to_the_top_eV": -0.17, "rev-vdW-DF2_prefactor_over_the_top_at_300_°C_per_s": "1.1e+13", "log10_rate_constant_per_s": {"rev-vdW-DF2": [6.1, 7.4, 8.3], "r²SCAN+rVV10": [5.9, 7.2, 8.1], "optB88-vdW": [5.3, 6.7, 7.7], "RPBE": [4.4, 5.9, 7.1], "range": [1.7, 1.5, 1.2], "range_without_RPBE": [0.8, 0.7, 0.6]}}, "backward": {"rev-vdW-DF2_zero_point_change_to_the_top_eV": -0.02, "rev-vdW-DF2_prefactor_over_the_top_at_300_°C_per_s": "5.1e+12", "log10_rate_constant_per_s": {"rev-vdW-DF2": [0.7, 2.8, 4.3], "r²SCAN+rVV10": [-0.1, 2.1, 3.7], "optB88-vdW": [0.1, 2.3, 3.9], "RPBE": [0.4, 2.6, 4.1], "range": [0.8, 0.7, 0.6], "range_without_RPBE": [0.8, 0.7, 0.6]}}, "from_the_gas": {"about": "Of an ideal gas that is trapped at every collision, and then either leaves or takes this step, on 15 sites a nm².", "collisions_per_site_and_s_at_10_Pa": [15000.0, 14000.0, 13000.0], "log10_chance_per_collision": {"rev-vdW-DF2": [-0.1, -0.4, -0.9], "r²SCAN+rVV10": [0.0, -0.1, -0.3], "optB88-vdW": [-0.9, -1.5, -1.9], "RPBE": [-10.3, -9.3, -8.5], "range": [10.3, 9.2, 8.2], "range_without_RPBE": [0.9, 1.4, 1.6]}}}, "in_rev-vdW-DF2": {"apart": {"CH2NH*": "C to 1 Ru; N to 1 Ru and 1 Si", "CH2N*": "C to 1 Ru; N to 2 Ru and 1 Si", "H*": "H to 1 Ru"}, "along_the_path": {"before": {"eV_against_the_top_on_the_structures_mesh": -0.46, "parting_N4–H5_Å": 1.03, "bonded": "C to 1 Ru; N to 1 Ru and 1 Si"}, "top": {"eV_against_the_top_on_the_structures_mesh": 0.0, "parting_N4–H5_Å": 1.38, "bonded": "C to 1 Ru; N to 2 Ru and 1 Si; H to 1 Ru"}, "after": {"eV_against_the_top_on_the_structures_mesh": -1.01, "parting_N4–H5_Å": 2.58, "bonded": "C to 1 Ru; N to 2 Ru and 1 Si; H to 1 Ru"}}, "at_the_top": {"bonds_to_the_slab_Å": {"C1–Ru(s)": [2.17], "N4–Si(s)": [1.81], "N4–Ru(s)": [2.15, 2.16], "H5–Ru(s)": [1.73]}, "own_bonds_Å": {"C1–H2": 1.09, "C1–H3": 1.09, "C1–N4": 1.4}, "bader_charge_e": -0.86, "bader_charges_e": {"C1": 0.27, "H2": 0.06, "H3": 0.06, "N4": -1.37, "H5": 0.12}, "work_function_eV": {"clean": 5.14, "with_it": 4.62}, "d_band_centre_of_the_bonded_atoms_when_clean_eV": -1.33, "largest_move_of_a_slab_atom_Å": 0.31, "wavenumbers_cm-1": "1133i 201 270 406 446 487 632 716 919 1110 1173 1428 1683 3006 3101", "structure_Å": "C1 0.00 0.00 1.97; H2 -0.98 -0.11 2.43; H3 0.86 -0.22 2.60; N4 0.15 1.10 1.11; H5 1.28 1.78 1.52; Ru(s) 0.16 -0.71 -0.08; Si(s) -1.05 1.88 0.00; Ru(s) 1.86 1.60 -0.09"}}, "notes": ["No barrier was sought between the gas and its adsorbed state."], "run_times": ["a search for a fragment's poses with the learned potential PET-MAD (69 atoms): 306 s on 16 vCPUs (Intel Xeon).", "a search for a step's saddles with the learned potential PET-MAD (69 atoms): 647 s on 16 vCPUs (Intel Xeon).", "rev-vdW-DF2 search for a saddle and its ends in our DFT code, with the learned potential PET-MAD choosing the steps (69 atoms): 326 s on 16 vCPUs (AMD EPYC).", "rev-vdW-DF2 relaxation of a slab in our DFT code (64 atoms): 22 s on 16 vCPUs (AMD EPYC).", "rev-vdW-DF2 single point on a slab in our DFT code, with a search for lower electronic states, 3 runs (64 to 69 atoms): 13 to 230 s each on 16 vCPUs (AMD EPYC, Intel Xeon).", "r²SCAN+rVV10 single point on a slab in our DFT code, with a search for lower electronic states, 2 runs (64 to 69 atoms): 57 to 198 s each on 16 vCPUs (AMD EPYC).", "optB88-vdW single point on a slab in our DFT code, with a search for lower electronic states, 2 runs (64 to 69 atoms): 25 to 395 s each on 16 vCPUs (AMD EPYC, Intel Xeon).", "RPBE single point on a slab in our DFT code, with a search for lower electronic states, 2 runs (64 to 69 atoms): 15 to 27 s each on 16 vCPUs (AMD EPYC).", "searches for saddles and their ends with a learned potential, and not DFT (69 atoms): 6 s on one shared H100.", "rev-vdW-DF2 force constants of an adsorbate by finite differences in our DFT code (69 atoms): 1,034 s on 16 vCPUs (Intel Xeon)."]}